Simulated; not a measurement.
{"formula": "V2O3", "space_group": "R-3c", "property": "the elastic constants, and the bulk, shear and Young's moduli", "method": {"name": "small strains, starting from the crystal as relaxed in r²SCAN+D3", "program": "our DFT code", "run_in": "r²SCAN+D3", "as_run": ["Our DFT code strained the relaxed crystal, in r²SCAN+D3."], "in_general": "The cell is strained slightly along each independent direction, its atoms are relaxed, and the elastic constants are read from the stresses, in the ground state's own method and magnetic order. The moduli are Hill's means for a dense polycrystal at 0 K. They say how a perfect crystal gives at first, and nothing of when it yields or breaks. Our DFT code, VASP or ABINIT gives the forces and stresses, and our own scripts fit the constants to them. Outside our DFT code they also relax the atoms, and they correct VASP's stress for its cutoff.", "caveats": ["The ground state's runs didn't search the filling of the open d or f shell, so a state of lower energy, perhaps with a gap, may have been missed."]}, "notes": ["Our DFT code strained the relaxed crystal, in r²SCAN+D3."], "structure": {"cell": {"a": 4.937, "c": 13.928}, "sites": [["V", "12c", 0, 0, 0.1542], ["O", "18e", 0.3133, 0, 0.25]], "relaxed_in": "r²SCAN+D3", "starting_structure": "a measured one from the Crystallography Open Database"}, "values": {"bulk_modulus_in_GPa": 209, "shear_modulus_in_GPa": 93, "Young's_modulus_in_GPa": 242}, "notes_on_the_results": {"notes": ["Elastic constants in GPa (atoms relaxed under strains of about 2%, x along a and y in the plane of a and b, averaged over magnetic domains): C₁₁ = 309, C₁₂ = 124, C₁₃ = 165, C₃₃ = 369, C₄₄ = 101, C₁₄ = −19.7.", "A polycrystal, by Hill's mean: bulk modulus 209 GPa, shear modulus 92.6 GPa, Young's modulus 242 GPa, Poisson's ratio 0.31."]}, "run_times": {"this_calculation": ["Our DFT code, r²SCAN+D3 relaxation in a fixed cell for the elastic constants, 9 runs (20 atoms, 770 k-points, spin-polarised): from 1.7 min (4 steps) to 28 min (8 steps) on 16 vCPUs, summing to 98 min."]}}